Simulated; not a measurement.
{"formula": "Ni3RhIr", "space_group": "P-1", "property": "relaxed structure and formation energy", "method": {"name": "r²SCAN", "program": "dft", "known_error": "On magnetic metals in our tests, it missed measured formation enthalpies by 0.08 eV per atom and volumes by 2% on average. Its competing phases and elements may have used any of our builds. Put on one zero, their energies agreed within 0.13 meV per atom in nine of ten, but about one magnetic run in fifty ended in another state."}, "notes": ["A learned potential took the relaxation's first steps, and DFT finished it. No distortion of lower symmetry was looked for, except any that an order of spins or orbitals brings, so the crystal may be unstable against one.", "The values with spin–orbit coupling rest on a further run, with no atom moved and the spins started along c. All the others leave it out.", "The hull is built from a list of measured and predicted phases of these elements, in the same method. Most of those were relaxed by a learned potential and then loosely by DFT, which in a few left the potential's cell as it was.", "In our tests the cohesive energies of 22 transition metals missed by 0.4 eV per atom on average, and a compound carries its elements' errors in proportion.", "The states at the Fermi level are averaged over about 0.1 eV.", "A label such as Ni1 counts that element's sites, in the structure's order.", "The formation energy is relative to ferromagnetic fcc Ni, fcc Rh and fcc Ir.", "Our list of phases has no other structure of this formula, so none was compared.", "r²SCAN can give a metal moments that are too large, or that the real one lacks, and can choose the wrong order."], "values": {"formation_energy_eV_per_atom": 0.021, "energy_above_hull_meV_per_atom": 32, "cohesive_energy_eV_per_atom": 5.28, "band_gap_eV": 0.0, "states_at_fermi_level_per_eV_per_atom": 1.0, "unenhanced_sommerfeld_coefficient_mJ_per_K2_per_mol_of_atoms": 2.36, "density_g_per_cm3": 12.88, "volume_Å3_per_atom": 12.15, "magnetic_order": "ferromagnetic", "kind_of_order_is_decided_in_this_method": true, "net_moment_μB_per_formula_unit": 3.68, "formation_energy_with_spin_orbit_eV_per_atom": 0.014, "band_gap_with_spin_orbit_eV": 0.0, "states_at_fermi_level_with_spin_orbit_per_eV_per_atom": 1.04, "dimensions_of_bonding": 3, "is_polar": false, "nearest_neighbours_Å": {"Ni–Ir": 2.53, "Ni–Rh": 2.53, "Ni–Ni": 2.54}, "neighbours": {"Ni1": "6 Ni at 2.55 to 2.64 Å, 3 Ir (1 at 2.57 and 2 at 2.58 Å) and 3 Rh (2 at 2.58 and 1 at 2.60 Å) [cuboctahedron]", "Ni2": "3 Ir (1 at 2.53 and 2 at 2.57 Å), 7 Ni at 2.54 to 2.63 Å and 2 Rh at 2.56 and 2.57 Å [cuboctahedron]", "Ni3": "3 Rh (1 at 2.53 and 2 at 2.56 Å), 7 Ni at 2.56 to 2.62 Å and 2 Ir at 2.56 and 2.57 Å [cuboctahedron]", "Rh": "8 Ni at 2.53 to 2.60 Å, 3 Ir (2 at 2.62 and 1 at 2.64 Å) and 1 Rh at 2.64 Å [cuboctahedron]", "Ir": "8 Ni at 2.53 to 2.58 Å, 3 Rh (2 at 2.62 and 1 at 2.64 Å) and 1 Ir at 2.63 Å [cuboctahedron]"}, "lowest_mixture_of_other_formulas": [{"formula": "Ni", "share_of_atoms": 0.5}, {"formula": "Rh2Ir", "space_group": "Immm", "share_of_atoms": 0.3, "formation_energy_eV_per_atom": -0.025, "structure_is_from": "Alexandria"}, {"formula": "NiIr", "space_group": "I4_1/amd", "share_of_atoms": 0.2, "formation_energy_eV_per_atom": -0.021, "structure_is_from": "Alexandria"}], "energy_above_that_mixture_meV_per_atom": 32}, "structure": {"cell": {"a": 4.447, "b": 5.239, "c": 5.716, "alpha": 76.74, "beta": 75.43, "gamma": 72.91}, "sites": [["Ni", "2i", 0.0005, 0.2486, 0.4984], ["Ni", "2i", 0.1939, 0.0502, 0.1028], ["Ni", "2i", 0.1968, 0.5501, 0.1037], ["Rh", "2i", 0.3956, 0.3498, 0.7064], ["Ir", "2i", 0.3984, 0.8493, 0.7057]], "relaxed_in": "r²SCAN", "before_relaxation": {"source": "a calculated one from the Alexandria database", "space_group": "P-1", "cell": {"a": 4.458, "b": 5.299, "c": 5.761, "alpha": 76.69, "beta": 75.65, "gamma": 72.82}, "sites": [["Ni", "2i", 0.0031, 0.2462, 0.4973], ["Ni", "2i", 0.1938, 0.0516, 0.0996], ["Ni", "2i", 0.1996, 0.5496, 0.1003], ["Rh", "2i", 0.3966, 0.3497, 0.7036], ["Ir", "2i", 0.3985, 0.8494, 0.7053]]}}, "run_times": {"relaxation_and_ground_state": ["The learned potential PET-OMat, first guess at the structure, which DFT may not use (10 atoms): 8 s on 4 vCPUs (Intel Xeon).", "r²SCAN single point (10 atoms, 80 k-points, spin-polarised): 18 s on 4 vCPUs (AMD EPYC).", "r²SCAN single point, 50 runs: from 11 s (10 atoms, 378 k-points, light settings) to 5.0 min (20 atoms, 352 k-points, spin-polarised) on 16 vCPUs, summing to 37 min.", "r²SCAN relaxation, 5 runs (spin-polarised, 5 steps): from 43 s to 2.0 min (both of those: 10 atoms, 324 k-points) on 16 vCPUs (AMD EPYC), summing to 6.0 min.", "r²SCAN single point (10 atoms, 378 k-points, spin-polarised, light settings): 4.4 min on 16 vCPUs (AMD EPYC).", "r²SCAN single point (10 atoms, 378 k-points, spin-polarised, light settings): 4.8 min on 32 vCPUs (AMD EPYC).", "r²SCAN single point with band energies, 3 runs (10 atoms, 704 k-points, spin-polarised): from 51 s (bands at 311 k-points) to 67 s (bands at 312 k-points) on 16 vCPUs (AMD EPYC), summing to 3.0 min.", "r²SCAN single point with density of states (10 atoms, 175 k-points, 1,400-point k-mesh for the density of states, spin-polarised): 24 s on 16 vCPUs (AMD EPYC).", "r²SCAN+SOC single point with density of states (10 atoms, 175 k-points, 1,400-point k-mesh for the density of states): 2.3 min on 16 vCPUs (AMD EPYC).", "Together these used 17 vCPU-hours."]}}